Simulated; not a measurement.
{"title": "SF₆ breaking its S–F bond, on bare tetragonal SrTiO₃(001), SrO-ended", "sort": "an etchant's dissociation", "process": "chemical etching, by neutral molecules or atoms in a vacuum, with no ions, light or solvent", "equation": "the surface + SF₆(g) → 2 F (each on 2 Sr) + SF₄ (on 1 Sr), where S97–F100 is stretched by over a fifth, where the SF₄ is held only through its F, with no bond from its S to the surface", "notation": "A star marks an atom that is bound to the rest of the solid, a dot a dangling bond, and (g) one molecule or atom in the gas.", "surface": "bare tetragonal SrTiO₃(001), SrO-ended.", "molecules": ["SF₆, sulfur hexafluoride"], "series": [{"series": "A molecule breaks one of its bonds on a bare surface (the surface: bare tetragonal SrTiO₃(001), SrO-ended)", "what_changes": "the etchant", "here": "SF₆"}, {"series": "A molecule breaks one of its bonds on a bare surface (the etchant: SF₆)", "what_changes": "the surface and its site", "here": "bare tetragonal SrTiO₃(001), SrO-ended"}], "method": {"slab": "The slab was cut from the bulk crystal, with 5 planes, of which the lowest 2 are held. Its back is bare and relaxed. For this record DFT relaxed all but the 40 held atoms of the slab's 96 (Sr₂₄Ti₁₆O₅₆), in a periodic cell of 11.00 by 11.00 Å at 90° (1.21 nm²) that is 25 Å high.", "dft": "Plane-wave PAW DFT, with a cutoff of 570 eV (around which the plane waves fade out), a 2×2 mesh of k-points shifted from Γ by 0.5 and 0.5 of a step, Gaussian smearing of 0.01 eV and a dipole correction. Each gas is one molecule in a box, at the same cutoff. Structures were converged on r²SCAN+rVV10's own forces, to 0.03 eV/Å unless a doubt says otherwise, by our optimiser, in which a learned potential only chooses the next point. Each energy is then a single point with a search for lower electronic states, magnetic ones included. The values in HSE06-D3(BJ), rev-vdW-DF2 and RPBE are such single points on r²SCAN+rVV10's structures, and not those methods' own minima or saddles. RPBE has no dispersion term, so can put a state that dispersion binds, as it does a large adsorbed molecule, far too high.", "search": "Paths were searched with the potential PET-MAD (PET-MAD-S 1.6, learned from r²SCAN without spin), with D3(BJ) added. From 1 choice of reacting atoms it relaxed 95 poses with the bonds half made, tried to climb from 3 of them to saddles, and drove the bonds from 10 other starts, and found 6 paths, repeats included. 2 of the lowest paths were then tried in DFT. The record gives one that runs downhill from the gas if there is one, and otherwise the lowest, preferring those without side reactions. Each saddle has a negative curvature in DFT, and was followed down on both sides. A lower path, or another reaction altogether, may exist. Any barrier between the gas and the path's start wasn't searched for in DFT. Beside those counts, a second search from 22 new starts, with another learned potential, offered DFT two further paths. The path that is given came from it. The lowest product was sought from poses of the whole gas, and then by 621 relaxations in another learned potential, with the fragments set down at random sites or as in like cases' products. DFT relaxed 6 of the forms that those searches gave. The times that are listed leave out those searches' runs on the potentials.", "zero_point_terms": "They are harmonic, from the vibrations of 13 atoms at and around the reacting bonds, with all the others held.", "warnings": "The optimiser's points go through the program's interface for dynamics, which can warn of a trajectory's energy whenever the search jumps to an unrelated structure. A real change of electronic state at a given structure shows against its single point, and is then listed as a doubt."}, "known_errors": ["This sort of step hasn't been checked against measurements. Where 17 saddles from the same search were set against experiments, mostly for small molecules on silicon and metals, r²SCAN+rVV10's energy from the gas was off by 0.38 eV on average (70% of their mean size), and too low in 16.", "In a random 44 steps with a whole barrier, a harder search from another seed moved that by a mean 0.04 eV (3%), and lowered no highest saddle by over 0.05 eV, but in two it found only a barrier 0.3 or 0.5 eV (5 or 48%) higher. Of eight with a partial or stray path, it lowered one by 1.05 eV (75% of those barriers' mean). Of 11 with no barrier, it gave a saddle in one. ", "Energies are electronic ones, extrapolated to no smearing, with no zero-point, thermal or entropy terms and no spin–orbit coupling. They hold for this slab and coverage, and the slab's size wasn't varied for this case.", "The usual search tries only some starts, at nearby pairs of sites, so for a dissociation it can miss a much easier route, such as an attack from another side or by a farther atom."], "doubts": ["This slab is the plain cut of the crystal's low-temperature form, and leaves out any reconstruction of the real face.", "Some of these results are doubtful; see the notes after them."], "reacting_bonds": {"mechanism_searched": "One S–F bond parts. The halves were drawn towards open atoms of the surface, but are free to end anywhere, or to part further.", "site_and_mechanism": "with F drawn to Sr and S to O", "bonds_to_break": ["F98–S97"], "pairs_that_the_search_drew_together": ["Sr81–F98", "O89–S97"]}, "outcome": "One saddle was found on the path. The lowest product found with no other bond of the gas parted, no halogen in an anion's site and no new bond between anions is F (on 2 Sr) + SF₅ (on 1 O and 4 Sr). DFT also met a lower product, in which F98 has taken O89's site, for a reaction energy of -3.62 eV in r²SCAN+rVV10.", "values": [{"quantity": "barrier", "definition": "The energy of the saddle less that of the path's start.", "eV": {"r²SCAN+rVV10": 0.54, "HSE06-D3(BJ)": 1.03, "rev-vdW-DF2": 0.11, "RPBE": 0.06}, "agreement": "The slab's 3 methods with dispersion span 0.92 eV, or 170% of r²SCAN+rVV10's value.", "zero_point_term_to_add_eV": {"r²SCAN+rVV10": -0.14}}, {"quantity": "saddle's energy from the gas", "definition": "The energy of the saddle less that of the reactants apart. It's negative where the saddle lies below the gas's level.", "eV": {"r²SCAN+rVV10": 0.27, "HSE06-D3(BJ)": 0.72, "rev-vdW-DF2": -0.08, "RPBE": 0.19}, "agreement": "The slab's 3 methods with dispersion disagree on the sign, and span 0.80 eV, or 296% of r²SCAN+rVV10's value. RPBE, without dispersion, has the same sign as r²SCAN+rVV10.", "zero_point_term_to_add_eV": {"r²SCAN+rVV10": -0.14}}, {"quantity": "reverse barrier", "definition": "The energy of the saddle less that of the path's end.", "eV": {"r²SCAN+rVV10": 1.0, "HSE06-D3(BJ)": 0.53, "rev-vdW-DF2": 1.19, "RPBE": 1.29}, "agreement": "The slab's 3 methods with dispersion span 0.66 eV, or 66% of r²SCAN+rVV10's value.", "zero_point_term_to_add_eV": {"r²SCAN+rVV10": 0.02}}, {"quantity": "largest rise", "definition": "Each method's own largest rise from one state to a later one, between the reactants and the products, among the states that it calculated. In r²SCAN+rVV10 it's from the path's start to the saddle.", "eV": {"r²SCAN+rVV10": 0.54, "HSE06-D3(BJ)": 1.03, "rev-vdW-DF2": 0.11, "RPBE": 0.19}, "agreement": "The slab's 3 methods with dispersion span 0.92 eV, or 170% of r²SCAN+rVV10's value.", "zero_point_term_to_add_eV": {"r²SCAN+rVV10": -0.14}}, {"quantity": "adsorption energy", "definition": "The energy of the path's start less that of the reactants apart. It's negative where the gas binds, before it reacts. Only places near the reacting sites were searched.", "eV": {"r²SCAN+rVV10": -0.27, "HSE06-D3(BJ)": -0.3, "rev-vdW-DF2": -0.2, "RPBE": 0.13}, "agreement": "The slab's 3 methods with dispersion agree on the sign, and span 0.10 eV, or 37% of r²SCAN+rVV10's value. RPBE, without dispersion, has the opposite sign to r²SCAN+rVV10.", "zero_point_term_to_add_eV": {"r²SCAN+rVV10": 0.0}}, {"quantity": "reaction energy", "definition": "The energy of the path's end less that of the reactants apart. It's negative where the step releases energy. The product is the minimum in which this path ends, and may not be the lowest.", "eV": {"r²SCAN+rVV10": -0.73, "HSE06-D3(BJ)": 0.19, "rev-vdW-DF2": -1.27, "RPBE": -1.1}, "agreement": "The slab's 3 methods with dispersion disagree on the sign, and span 1.46 eV, or 200% of r²SCAN+rVV10's value. RPBE, without dispersion, has the same sign as r²SCAN+rVV10.", "zero_point_term_to_add_eV": {"r²SCAN+rVV10": -0.16}}, {"quantity": "reaction energy to the lowest product found", "definition": "The energy of the same bond's splitting, to the lowest product of a separate search over sites and conformers, which a learned potential proposed and DFT relaxed. No path to that product was calculated. This case's series take this value. In it S97 is bonded to O90, F103, F100, F99, F102 and F101; F98 is bonded to Sr81 and Sr85. The lowest product also has Ti58–O90 parted, which its energy includes.", "eV": {"r²SCAN+rVV10": -3.28, "HSE06-D3(BJ)": -3.35, "rev-vdW-DF2": -3.2, "RPBE": -2.88}, "agreement": "The slab's 3 methods with dispersion agree on the sign, and span 0.15 eV, or 5% of r²SCAN+rVV10's value. RPBE, without dispersion, has the same sign as r²SCAN+rVV10."}], "rate_constants": {"about": "log₁₀ of rates in s⁻¹ over one saddle at one site, by harmonic transition-state theory. Each takes its method's energies, and r²SCAN+rVV10's quantum vibrations of the atoms that the zero-point terms cover, with those under 50 cm⁻¹ raised to that. The spread is that of the methods with dispersion. It isn't the whole error, since tunnelling, other paths, anharmonic motion and the other atoms' entropy are left out. None is given where a barrier is too low for the theory, or from a molecule that the method binds by under 3kT. They haven't been checked against measurements, and aren't rates of growth or etching.", "tables": [{"of": "From the gas over the saddle. It's for a free site and an ideal gas at 1 Torr, and holds while adsorbed molecules mostly desorb again. None is given where they would mostly fill the site.", "rates": [{"celsius": 25, "log10_per_second": {"r²SCAN+rVV10": -0.1, "HSE06-D3(BJ)": -7.7, "rev-vdW-DF2": null, "RPBE": 1.2}}, {"celsius": 250, "log10_per_second": {"r²SCAN+rVV10": 1.7, "HSE06-D3(BJ)": -2.6, "rev-vdW-DF2": null, "RPBE": 2.5}}, {"celsius": 600, "log10_per_second": {"r²SCAN+rVV10": 3.0, "HSE06-D3(BJ)": 0.4, "rev-vdW-DF2": null, "RPBE": 3.5}}]}, {"of": "From the path's start over the saddle. The molecule can desorb instead, so this doesn't rank gases by how readily they react.", "rates": [{"celsius": 25, "log10_per_second": {"r²SCAN+rVV10": 6.2, "HSE06-D3(BJ)": -2.1, "rev-vdW-DF2": null, "RPBE": null}}, {"celsius": 250, "log10_per_second": {"r²SCAN+rVV10": 9.5, "HSE06-D3(BJ)": 4.8, "rev-vdW-DF2": null, "RPBE": null}}, {"celsius": 600, "log10_per_second": {"r²SCAN+rVV10": 11.4, "HSE06-D3(BJ)": 8.6, "rev-vdW-DF2": null, "RPBE": null}}]}, {"of": "Backwards from the path's end over the saddle.", "rates": [{"celsius": 25, "log10_per_second": {"r²SCAN+rVV10": -5.2, "HSE06-D3(BJ)": 2.6, "rev-vdW-DF2": -8.5, "RPBE": -10.2}, "spread_in_decades": 11.1}, {"celsius": 250, "log10_per_second": {"r²SCAN+rVV10": 2.1, "HSE06-D3(BJ)": 6.6, "rev-vdW-DF2": 0.3, "RPBE": -0.7}, "spread_in_decades": 6.3}, {"celsius": 600, "log10_per_second": {"r²SCAN+rVV10": 6.0, "HSE06-D3(BJ)": 8.7, "rev-vdW-DF2": 4.9, "RPBE": 4.3}, "spread_in_decades": 3.8}]}]}, "notes": ["Where two minima follow each other on the path, the saddle between them wasn't located. They can differ in conformation or in bonding.", "F98–S97 parted between intermediate 1 and the path's end, along a rough scan that rose by 0.02 eV at most and stayed below the highest saddle."], "states": {"about": "All of these are r²SCAN+rVV10's, unless a key names another method. An atom's number is its place in the cell, and a bonded neighbour is any atom within about 1.3 times the sum of the covalent radii, which at a saddle can be a mere contact. Energies count from the surface before the step, with any arriving gas far away. An imaginary wavenumber is from DFT's curvature along a direction that the optimiser's model gave, so its size is a lower limit. Atoms' moments are Hirshfeld's. A slab's gap and edges are those of the whole thin slab at its k-points, surface states and underside included, so they aren't the material's own. Those points omit Γ, so they can overstate even the slab's gap, and serve only to compare states. Where a molecule has no bound empty level, its LUMO is a state of its box. The dipole is the whole cell's, and is positive where its positive end is on top.", "in_order": [{"state": "the surface before the step", "is": "a minimum", "bonded_neighbours_Å": {"Sr81": "8 O at 2.56 to 2.76", "O89": "Ti57 1.92, Sr83 2.75, Sr86 2.76, Sr85 2.76, Sr81 2.76"}, "bader_charges_e": {"Sr81": 1.61, "O89": -1.39}, "gap_eV": {"r²SCAN+rVV10": 2.74, "HSE06-D3(BJ)": 3.88}, "band_edges_from_the_vacuum_eV": {"r²SCAN+rVV10": {"highest_filled": -4.13, "lowest_empty": -1.4}, "HSE06-D3(BJ)": {"highest_filled": -4.77, "lowest_empty": -0.89}}, "dipole_e_Å": 0.0}, {"state": "the arriving gas", "is": "a molecule of SF₆", "lengths_Å": {"F98–S97": 1.57}, "bonded_neighbours_Å": {"S97": "F99 1.57, F103 1.57, F101 1.57, F102 1.57, F98 1.57, F100 1.57", "F98": "S97 1.57"}, "bader_charges_e": {"S97": 4.15, "F98": -0.69}, "homo_lumo_gap_eV": {"r²SCAN+rVV10": 8.23, "HSE06-D3(BJ)": 10.01}}, {"state": "the path's start", "is": "a minimum", "energy_eV": -0.27, "lengths_Å": {"F98–S97": 1.58, "Sr81–F98": 3.12, "O89–S97": 3.9}, "bonded_neighbours_Å": {"Sr81": "8 O at 2.56 to 2.78, F99 2.98, F98 3.12", "O89": "Ti57 1.91, Sr83 2.74, Sr86 2.75, Sr85 2.76, Sr81 2.78", "S97": "F100 1.57, F103 1.57, F102 1.57, F101 1.58, F98 1.58, F99 1.59", "F98": "S97 1.58, Sr81 3.12"}, "bader_charges_e": {"Sr81": 1.61, "O89": -1.37, "S97": 4.13, "F98": -0.7, "sum over the atoms from the gas": -0.05}, "gap_eV": {"r²SCAN+rVV10": 1.49, "HSE06-D3(BJ)": 2.61}, "dipole_e_Å": 0.03, "other_bonds_since_the_reactants": "Sr81–F99 formed"}, {"state": "the saddle", "is": "a saddle", "energy_eV": 0.27, "lengths_Å": {"F98–S97": 1.88, "Sr81–F98": 2.69, "O89–S97": 3.64}, "imaginary_wavenumber_per_cm": 219, "bonded_neighbours_Å": {"Sr81": "8 O at 2.54 to 3.06, F98 2.69, F99 2.85", "O89": "Ti57 1.86, Sr83 2.61, Sr86 2.66, Sr85 2.83, Sr81 2.90", "S97": "F103 1.58, F102 1.62, F101 1.63, F100 1.66, F99 1.70, F98 1.88", "F98": "S97 1.88, Sr81 2.69, Sr85 2.72"}, "bader_charges_e": {"Sr81": 1.64, "O89": -1.31, "S97": 3.18, "F98": -0.58, "sum over the atoms from the gas": -0.64}, "moments_muB": {"cell": 0.0, "O93": -0.43, "S97": 0.2, "O65": -0.12}, "gap_eV": {"r²SCAN+rVV10": 0.63, "HSE06-D3(BJ)": 1.29}, "dipole_e_Å": -0.63, "other_bonds_since_the_reactants": "Sr81–F99 and Sr85–F98 formed"}, {"state": "intermediate 1", "is": "a minimum", "energy_eV": 0.13, "lengths_Å": {"F98–S97": 2.1, "Sr81–F98": 2.57, "O89–S97": 3.47}, "other_bonds_since_the_reactants": "Sr81–S97, Sr81–F99, Sr85–F98 and Sr86–F99 formed"}, {"state": "the path's end", "is": "a minimum", "energy_eV": -0.73, "lengths_Å": {"F98–S97": 2.83, "Sr81–F98": 2.39, "O89–S97": 3.07}, "bonded_neighbours_Å": {"Sr81": "F98 2.39, F99 2.56, O69 2.62, O89 2.69, O94 2.74, O74 2.74, O66 2.93, O91 3.07", "O89": "Ti57 1.81, Sr83 2.55, Sr85 2.67, Sr81 2.69, Sr86 2.77", "S97": "F103 1.56, F102 1.60, F101 1.61, F100 1.98", "F98": "Sr85 2.37, Sr81 2.39"}, "bader_charges_e": {"Sr81": 1.67, "O89": -1.25, "S97": 2.61, "F98": -0.82, "sum over the atoms from the gas": -1.73}, "moments_muB": {"cell": -2.0, "O93": -0.68, "O65": -0.22}, "gap_eV": {"r²SCAN+rVV10": 0.04, "HSE06-D3(BJ)": 0.14}, "dipole_e_Å": -1.16, "other_bonds_since_the_reactants": "Sr81–F99, Sr83–F100, Sr85–F98 and Sr86–F99 formed, and O77–Sr81, Sr81–O93 and S97–F99 parted"}]}, "structures": {"about": "Positions in Å of the reacting groups and the atoms that hold them, with the vacuum along +z. The minima and saddles are r²SCAN+rVV10's. The slab is periodic in its plane, so two bonded atoms may be printed a cell apart.", "the path's start": "Ti57 11.00 0.00 11.92; Sr81 13.76 0.00 13.64; Sr83 8.25 0.00 13.64; Sr85 11.00 2.75 13.64; Sr86 11.00 -2.75 13.64; O89 10.99 0.00 13.83; S97 12.53 0.15 17.40; F98 12.70 1.26 16.29; F99 12.93 -0.96 16.34; F100 11.02 -0.02 17.02; F101 14.06 0.32 17.78; F102 12.15 1.26 18.46; F103 12.39 -0.96 18.50", "the saddle": "Ti57 11.00 -0.01 11.93; Sr81 13.77 -0.07 13.75; Sr83 8.26 -0.02 13.67; Sr85 10.99 2.73 13.73; Sr86 11.00 -2.74 13.68; O89 10.87 -0.09 13.79; S97 12.25 0.81 17.04; F98 12.79 1.73 15.50; F99 12.48 -0.66 16.22; F100 10.66 0.87 16.56; F101 13.81 0.75 17.51; F102 12.06 2.21 17.82; F103 11.82 0.00 18.32", "the path's end": "Ti57 10.97 -0.01 11.93; Sr81 13.46 -0.16 14.06; Sr83 8.25 -0.06 13.82; Sr85 11.01 2.68 13.80; Sr86 10.91 -2.74 13.82; O89 10.80 0.02 13.73; S97 10.94 -0.14 16.80; F98 12.53 1.66 15.30; F99 12.05 -1.60 15.63; F100 9.13 -0.39 16.06; F101 12.32 0.00 17.62; F102 10.24 0.89 17.80; F103 10.55 -1.40 17.64"}, "notes_on_the_results": {"doubts": ["By the path's end, S97–F99 parted too. The search didn't ask for that, and the energies include it.", "The total spin changes between intermediate 1 and the path's end. The crossing between the spin states wasn't calculated, and may lie higher or slow the step."]}, "run_times": ["search for the step's paths with the learned potential PET-MAD and D3(BJ) (103 atoms): 3,840 s on 16 vCPUs (Intel Xeon).", "starts for a second search with the learned potential PET-MAD and D3(BJ) (103 atoms): 543 s on 8 vCPUs (AMD EPYC).", "searches for saddles and their ends with a learned potential, and not DFT (103 atoms): 213 s on one shared H100.", "single points on a second search's paths with the learned potential PET-MAD and D3(BJ) (103 atoms): 129 s on 4 vCPUs (AMD EPYC).", "r²SCAN+rVV10 relaxation, with the learned potential PET-MAD choosing the steps, 9 runs (96 to 103 atoms): 88 to 439 s each on 16 vCPUs (AMD EPYC, AMD EPYC 9755, Intel Xeon, Intel Xeon 6975P-C).", "r²SCAN+rVV10 single point, with a search for lower electronic states, 16 runs (96 to 103 atoms): 205 to 1,127 s each on 16 vCPUs (AMD EPYC, AMD EPYC 9755, Intel Xeon, Intel Xeon 6975P-C).", "r²SCAN+rVV10 relaxation of a molecule in the DFT code, with the learned potential PET-MAD choosing the steps (7 atoms): 19 s on 8 vCPUs (AMD EPYC).", "r²SCAN+rVV10 single point of a molecule in the DFT code, with a search for lower electronic states (7 atoms): 17 s on 8 vCPUs (AMD EPYC).", "r²SCAN+rVV10 search for saddles and their ends in the DFT code, with the learned potential PET-MAD choosing the steps, 2 runs (103 atoms): 2,482 to 17,562 s each on 16 vCPUs (AMD EPYC, Intel Xeon).", "rev-vdW-DF2 single point, with a search for lower electronic states, 2 runs (96 to 103 atoms): 112 to 173 s each on 16 vCPUs (AMD EPYC, Intel Xeon 6975P-C).", "RPBE single point, with a search for lower electronic states, 2 runs (96 to 103 atoms): 116 to 165 s each on 16 vCPUs (AMD EPYC, Intel Xeon 6975P-C).", "HSE06-D3(BJ) single point, with a search for lower electronic states (103 atoms): 31 s on one H100.", "ωB97M-V single point, with a search for lower electronic states (103 atoms): 85 s on one H100.", "rev-vdW-DF2 single point of a molecule in the DFT code, with a search for lower electronic states (7 atoms): 13 s on 8 vCPUs (AMD EPYC).", "RPBE single point of a molecule in the DFT code, with a search for lower electronic states (7 atoms): 8 s on 8 vCPUs (AMD EPYC).", "HSE06-D3(BJ) single point of a molecule in the DFT code, with a search for lower electronic states (7 atoms): 31 s on 8 vCPUs (AMD EPYC).", "HSE06-D3(BJ) single point, with a search for lower electronic states (96 atoms): 1,374 s on 16 vCPUs (AMD EPYC).", "rev-vdW-DF2 single points on 3 structures in the DFT code, with a search for lower electronic states (103 atoms): 1,841 s on 16 vCPUs (AMD EPYC 9755).", "RPBE single points on 3 structures in the DFT code, with a search for lower electronic states (103 atoms): 1,164 s on 16 vCPUs (AMD EPYC 9755).", "HSE06-D3(BJ) single points on 3 structures in the DFT code, with a search for lower electronic states (103 atoms): 137 s on one H100.", "r²SCAN+rVV10 force constants by finite differences in the DFT code, 4 runs (96 to 103 atoms): 1,086 to 11,666 s each on 16 vCPUs (AMD EPYC 9755, Intel Xeon).", "r²SCAN+rVV10 force constants by finite differences in the DFT code (7 atoms): 94 s on 8 vCPUs (AMD EPYC)."]}